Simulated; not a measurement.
{"property": "formation energy and charge levels of a defect in a 2D semiconductor or insulator", "host": "monolayer arsenene (buckled honeycomb)", "formula": "As", "defect": "Sb on a site of As", "symbol": "Sb_As", "series": ["Atoms on a site of As, in monolayer arsenene, with what is put in changing", "Monolayers with Sb on the site of an atom, with the host changing"], "method": "Plane-wave PAW DFT in our DFT code, on a free-standing monolayer that repeats only in its plane, with no symmetry and no vibrations. r²SCAN+rVV10 made 66 rough relaxations in a cell of 32 sites at one k-point, from different sites, remade bonds, random moves and net spins, and from the lowest neutral shapes among 120 relaxations in a learned potential. The search had no starts from the learned potential PET-MAD. In 3,051 other cases its starts gave a neutral form over 0.1 eV (4% of a typical gap) below the other first starts' in 1.0%, and such a form of another defect in 2.4%. That test covered only neutral states. r²SCAN+rVV10 relaxed the lowest few at each charge in the main cell of 72 sites at Γ, and HSE06, which has no dispersion here, relaxed the lowest few of those, and each charge's shape at the next. r²SCAN+rVV10 also tried HSE06's lowest. rev-vdW-DF2 relaxed only r²SCAN+rVV10's lowest, or failing that HSE06's. Each of these three functionals has its own lattice, which is held. Forces were brought under 0.025 eV/Å. The charges from −2 to +2 were tried. The screened hybrid is a single point on HSE06's structure. It is r²SCAN with a share of exact exchange that follows the sheet's calculated screening, from 8% at short range to 100% at long range. Spin–orbit coupling is only in the values that name it, which are single points with any moment along the normal. Each listed charge's lowest state in the main cell was tested by our DFT code's search for lower electronic states. A charged cell is corrected to a lone defect by our own form of the dielectric-slab correction (after Komsa and others, Phys. Rev. X 4, 031044), with r²SCAN+rVV10's static polarisabilities and the far atoms' potentials.", "lab_check_and_known_error": "This kind missed its lab check for levels, sites and ionisation energies, and passed it for the type of doping. The levels were measured by tunnelling in Mo and W dichalcogenides on substrates, while these sheets are free, and are themselves uncertain by 0.1 to 0.35 eV. With spin–orbit shifts added, HSE06's one-electron levels missed 21 measured depths by 0.30 eV on average (14% of the gap, against a mark of 10%), mostly by being shallower, and ordered 87% of clearly different pairs rightly. Its charge transition levels missed 12 by 0.29 eV (15%), the screened hybrid's by 0.27 (14%), and both ordered only 55% rightly. HSE06 had the measured type of doping in 24 of 26 cases, and the site, shape or spin in 10 of 14, some of them measured on thicker crystals, and two hosts' ionisation energies missed by 3% on average. Before doubtful measurements were set aside those were 25 of 29, 10 of 15 and, for three hosts, 6%. No formation energy was checked against a measurement. In r²SCAN+rVV10, and mostly in Mo and W dichalcogenides, a cell about twice as large moved formation energies and levels by 0.02 eV on average (under 1% of the mean energy or gap), though a shallow carrier's can move by 0.2. In that functional VASP repeated 49 formation energies to 0.02 eV on average (0.7% of their mean size), and 99 levels to under 0.01 eV (0.3% of the gap). In 59 cases from across this kind, a search with three times the starts found an HSE06 state that was over 0.1 eV lower (4% of a typical gap) at 10 of 195 charges, by up to 0.85 eV, though at none in a Mo or W dichalcogenide.", "definitions": "A defect counts as named while its guests stay near their sites and no other atom leaves its own by most of a bond. Other defects of the same atoms, such as swaps, weren't searched in full. Charge transition levels are thermodynamic, between the lowest shapes and spins found at each charge, and include the weakly screened energy of charging a sheet in vacuum. Of the band gaps, only the screened hybrid's and G₀W₀'s have that energy too, so a level just beyond another method's edge (a negative depth) can be inside a free sheet's gap. The screened hybrid's depths can be a few tenths of an eV too large, as its gap is mostly wider than G₀W₀'s and lacks spin–orbit coupling. A substrate or a dielectric would narrow the gap, and make donors and acceptors shallower. A carrier spreads over the cell if its mean weight on the outer half of the atoms is over 60% of that on all. A charge that is only such a carrier isn't counted, and a method that doesn't hold a charge has no value for its levels. A defect that is positive at mid-gap acts as a donor, and one that is negative as an acceptor, while a neutral one may still be a deep trap. There two charges are given where a level lies within 0.1 eV, and a neutral defect's spread carrier counts as given up. The screening length is 2π times the in-plane polarisability. One-electron levels are Kohn–Sham eigenvalues above that method's valence band, aligned by the far atoms with no charge correction. They're among the ten bands on either side of the last filled one, less those that spread over the cell. Without spin or spin–orbit coupling each holds two electrons. HSE06's solid reservoirs have r²SCAN+rVV10's cells, which are scaled to its own minimum unless they hold layers, chains or molecules. In a limit that is rich in one of the host's elements, the monolayer sets the other's, and no further compound is considered. A method in which the monolayer is unstable against its elements has no such limits. Heights count from the bent sheet, and nearest atoms are in Å from the defect's middle, with z along the normal. Moments are Hirshfeld's. A small v is a vacancy.", "notes": ["At the charge +2, r²SCAN+rVV10 didn't hold a further hole at the defect.", "At the charge +1, r²SCAN+rVV10 didn't hold a further hole at the defect.", "At the charge -1, r²SCAN+rVV10 didn't hold a further electron at the defect.", "At the charge -2, r²SCAN+rVV10 didn't hold a further electron at the defect."], "host_values": {"lattice_constants_Å": {"HSE06": [3.566], "r²SCAN+rVV10": [3.562], "rev-vdW-DF2": [3.593]}, "bonds_in_HSE06_Å": {"As–As": [2.47]}, "band_gap_eV": {"HSE06": 2.27, "screened hybrid": 3.08, "r²SCAN+rVV10": 1.92, "rev-vdW-DF2": 1.56, "r²SCAN+rVV10 with spin–orbit coupling": 1.8, "G₀W₀ from r²SCAN, on HSE06's structure": 3.05}, "valence_band_from_the_vacuum_eV": {"HSE06": -5.86, "screened hybrid": -6.29, "r²SCAN+rVV10": -5.67, "rev-vdW-DF2": -5.49, "r²SCAN+rVV10 with spin–orbit coupling": -5.54}, "static_screening_length_in_r²SCAN+rVV10_Å": 25.6}, "formation_energy_when_neutral_eV": {"from solid Sb (R-3m) and solid As (R-3m)": {"HSE06": 0.19, "r²SCAN+rVV10": 0.19, "rev-vdW-DF2": 0.16}, "with As from the monolayer itself": {"HSE06": 0.16, "r²SCAN+rVV10": 0.29, "rev-vdW-DF2": 0.28}}, "charge_with_the_Fermi_level_at_mid_gap": {"HSE06": "0", "screened hybrid": "0", "r²SCAN+rVV10": "0", "rev-vdW-DF2": "0"}, "charges_stable_within_the_gap": {"HSE06": [0], "screened hybrid": [0]}, "charge_transition_levels": [], "agreement_of_the_methods": "HSE06, r²SCAN+rVV10 and rev-vdW-DF2 agree on the sign of the formation energy from the elements, and span 0.03 eV, or 16% of the largest. HSE06, screened hybrid, r²SCAN+rVV10 and rev-vdW-DF2 agree on its charge at mid-gap.", "states": [{"charge": 0, "method": "HSE06", "net_spin_μB": 0, "structure": "One Sb lies 0.20 Å outwards from a site of As, with 3 As at 2.64 Å.", "Bader_charges_e": ["Sb +0.42"], "one_electron_levels_in_the_gap_eV": {"HSE06": [], "r²SCAN+rVV10 with spin–orbit coupling": []}, "nearest_atoms": ["Sb 0.00 0.00 0.93", "As -1.85 -1.07 -0.61", "As 1.85 -1.07 -0.62", "As 0.00 2.14 -0.62", "As 1.81 -3.13 0.73", "As -3.62 -0.01 0.73", "As -1.81 -3.13 0.74", "As -1.80 3.13 0.73", "As 3.62 -0.01 0.73", "As 1.80 3.13 0.73"]}], "lowest_neutral_shapes_of_the_search": [{"method": "r²SCAN+rVV10, roughly, in the small cell", "above_the_lowest_eV": 0.0, "net_spin_μB": 0, "structure": "One Sb lies 0.20 Å outwards from a site of As, with 3 As at 2.64 Å."}, {"method": "r²SCAN+rVV10, roughly, in the small cell", "above_the_lowest_eV": 1.94, "net_spin_μB": 0, "structure": "One As lies 0.27 Å outwards and 0.98 Å sideways from a site of As, with 2 As at 2.51 and 2.59 Å and 1 Sb at 2.57 Å. From it, that site's other neighbours are 1 As at 3.96 Å. One Sb lies 0.54 Å outwards and 0.91 Å sideways from a site of As, with 3 As at 2.57, 2.69 and 2.80 Å. From it, that site's other neighbours are 1 As at 3.89 Å. Those two sites are 2.48 Å apart. The sheet bends by 0.4 Å across the cell."}], "run_times": ["r²SCAN+rVV10 single point in our DFT code (32 atoms): 14 s on 4 vCPUs (AMD EPYC).", "r²SCAN+rVV10 rough relaxations of the search, up to eight in turn, in our DFT code, 16 runs (32 atoms): 21 to 676 s each on 4 vCPUs (AMD EPYC 9755).", "relaxations with a learned potential, and not DFT (32 atoms): 4 s on one shared H100.", "r²SCAN+rVV10 single point in our DFT code, 3 runs (72 atoms): 25 to 75 s each on 16 vCPUs (AMD EPYC, AMD EPYC 9755, Intel Xeon).", "r²SCAN+rVV10 relaxation in our DFT code, 9 runs (72 atoms): 86 to 488 s each on 16 vCPUs (AMD EPYC 9755, Intel Xeon 6975P-C, Intel Xeon Platinum 8488C).", "HSE06 single point in our DFT code (72 atoms): 18 s on one H200.", "HSE06 relaxation in our DFT code (72 atoms): 10 s on one H100.", "HSE06 search for a lower electronic state in our DFT code (72 atoms): 26 s on one H100.", "r²SCAN+rVV10 search for a lower electronic state in our DFT code (72 atoms): 113 s on 16 vCPUs (Intel Xeon 6975P-C).", "screened hybrid single point in our DFT code (72 atoms): 23 s on one H200.", "screened hybrid single point with a search for a lower electronic state in our DFT code (72 atoms): 30 s on one H100.", "rev-vdW-DF2 single point in our DFT code (72 atoms): 17 s on 16 vCPUs (AMD EPYC).", "rev-vdW-DF2 relaxation with a search for a lower electronic state in our DFT code (72 atoms): 79 s on 16 vCPUs (AMD EPYC 9755).", "r²SCAN+rVV10 spin–orbit single point in our DFT code (72 atoms): 10 s on one H200.", "r²SCAN+rVV10 spin–orbit single point with a search for a lower electronic state in our DFT code (72 atoms): 22 s on one H100."]}